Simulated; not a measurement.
{"formula": "K2BaCu(NO2)6", "space_group": "Fmmm", "property": "electric field gradients and quadrupole couplings", "method": {"name": "r²SCAN+U (U = 3 eV on Cu)", "program": "dft", "known_error": "In our tests on 74 crystals, none a known magnet or with a U, 83 quadrupole couplings lay typically 10% from the measured ones, but small ones can be far off, and in four salts with nearly degenerate d orbitals Fe's Mössbauer splittings were mostly 1.6 to 3 times too large."}, "notes": ["The gradients are for atoms at rest. Vzz is the tensor's principal value of largest size. A coupling is the size of eQVzz/h, for the isotope's tabulated quadrupole moment Q (Stone, IAEA, INDC(NDS)-0833, 2021). A site's number counts its element's sites in the structure's order.", "The gradients are those of the magnetic state, whose order, uneven filling of the orbitals or slight distortion can give a site a gradient or an asymmetry that the structure's symmetry forbids. Where it makes a site's atoms differ, the largest is given. An NQR line leaves out the hyperfine field of that order, which would split it.", "The remaining notes are on the crystal's structure and ground state.", "In our tests on ten oxides and oxychlorides of divalent Cu, the gap in r²SCAN with a U missed measured ones by 0.4 eV on average, and was from 1.0 too narrow to 0.4 too wide.", "r²SCAN+U can choose the wrong magnetic order, or give one to a crystal that really has none."], "caution": "The crystal's structure or ground state is in some doubt; see the notes after the results.", "values": {"sites": {"K": {"Vzz_1e21_V_per_m2": -0.51, "asymmetry": 0.61, "isotope": "39K", "quadrupole_coupling_size_MHz": 0.74, "highest_NQR_line_MHz": 0.392}, "Ba": {"Vzz_1e21_V_per_m2": -3.9, "asymmetry": 0.09, "isotope": "137Ba", "quadrupole_coupling_size_MHz": 22.3, "highest_NQR_line_MHz": 11.2}, "Cu": {"Vzz_1e21_V_per_m2": -16.1, "asymmetry": 0.15, "Vzz_axis": "along c", "isotope": "63Cu", "quadrupole_coupling_size_MHz": 85.5, "highest_NQR_line_MHz": 42.9}, "N1": {"Vzz_1e21_V_per_m2": -9.7, "asymmetry": 0.31, "isotope": "14N", "quadrupole_coupling_size_MHz": 4.79, "highest_NQR_line_MHz": 3.97}, "N2": {"Vzz_1e21_V_per_m2": -9.52, "asymmetry": 0.3, "isotope": "14N", "quadrupole_coupling_size_MHz": 4.7, "highest_NQR_line_MHz": 3.89}, "N3": {"Vzz_1e21_V_per_m2": -11.4, "asymmetry": 0.34, "isotope": "14N", "quadrupole_coupling_size_MHz": 5.65, "highest_NQR_line_MHz": 4.72}, "O1": {"Vzz_1e21_V_per_m2": -19.9, "asymmetry": 0.54, "isotope": "17O", "quadrupole_coupling_size_MHz": 12.3, "highest_NQR_line_MHz": 3.51}, "O2": {"Vzz_1e21_V_per_m2": -20.1, "asymmetry": 0.59, "isotope": "17O", "quadrupole_coupling_size_MHz": 12.5, "highest_NQR_line_MHz": 3.53}, "O3": {"Vzz_1e21_V_per_m2": -20.3, "asymmetry": 0.57, "isotope": "17O", "quadrupole_coupling_size_MHz": 12.6, "highest_NQR_line_MHz": 3.57}}}, "structure": {"cell": {"a": 10.641, "b": 10.69, "c": 11.196}, "sites": [["K", "8f", 0.25, 0.25, 0.25], ["Ba", "4a", 0, 0, 0], ["Cu", "4b", 0, 0, 0.5], ["N", "8g", 0.3088, 0, 0], ["N", "8h", 0, 0.3089, 0], ["N", "8i", 0, 0, 0.2939], ["O", "16m", 0, 0.0998, 0.2351], ["O", "16n", 0.2491, 0, 0.0955], ["O", "16o", 0.1005, 0.2494, 0]], "relaxed_in": "r²SCAN+U (U = 3 eV on Cu)", "starting_structure": "a measured one from the Crystallography Open Database"}, "ground_state": {"method": "r²SCAN+U", "program": "dft", "energy_above_hull_meV_per_atom": 156, "magnetic_order": "ferromagnetic", "kind_of_order_is_decided_in_this_method": false}, "notes_on_the_results": {"notes": ["By Löwdin's projections, Cu's d orbitals hold 9.40 electrons, and dxy + dx²−y² − (dxz + dyz)/2 − dz² is −0.50, with z along the axis of Vzz. These counts move charge from anions to cations, so they compare only between sites with like neighbours, and to about 0.03 electron. A positive imbalance makes Vzz more positive, but uneven p orbitals, which aren't counted, often outweigh it.", "The remaining notes are on the crystal's structure and ground state.", "The magnetic order is undecided, since the lowest states are too close to rank with confidence. The spins lie 7.5 Å or more apart and hardly couple, so they would be paramagnetic at all but the lowest temperatures.", "The gap depends on the order: in r²SCAN+U and on the same k-points, another state, with opposed spins and no net moment, has a gap that is 0.07 eV wider.", "The electrons with a U may settle in several states, and this is the lowest that a search found in this cell."]}, "run_times": {"this_property": ["r²SCAN+U single point with electric field gradients (22 atoms, 128 k-points, spin-polarised): 23 s on 16 vCPUs (AMD EPYC).", "r²SCAN+U single point (22 atoms, 128 k-points, spin-polarised): 34 s on 16 vCPUs (AMD EPYC).", "Together these used 15 vCPU-minutes."]}}